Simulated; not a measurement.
{"film": "amorphous In–Ga–Zn oxide (In:Ga:Zn = 10:1:1)", "defect": "one added H", "series": "Added H atoms in amorphous In–Ga–Zn oxide (In:Ga:Zn = 10:1:1), from site to site", "method": "Plane-wave PAW DFT in our DFT code, at the one k-point (¼, ¼, ¼) and at the film's own fixed lattice. r²SCAN found the structures, with the middle of a smooth cutoff at 330 eV in the searches and then at 540 eV. HSE06, DD-PBE0 and HISS are single points at those structures, at 510 eV. DD-PBE0 has 1/ε∞ = 0.25 of exact exchange, by the film's calculated ε∞, and HISS is a double range-separated hybrid. An even number of electrons was relaxed without spin, and then tested for a lower magnetic state in r²SCAN, but in the hybrids only at saddles with a narrow gap. \"HSE06, relaxed\" is no single point, but has each structure converged again in HSE06. At each charge DFT relaxed starting structures about the site, and for a full shell that stayed there a learned potential proposed more. The lowest form at the site was taken, which needn't be the lowest in the cell. Where hops were searched, it then settled, step by step, into any lower minimum that it reaches with its electrons kept, either over less than 0.2 eV or, if that minimum is no hop away, by a way no higher than its lowest hop. Values are for the settled form unless they say otherwise. H was searched throughout one sphere, of radius 3.5 Å about an O, so its forms lie at different places. At +1 it's a hydroxyl. At −1 it was searched as H⁻ on metal, and separately as a hydroxyl beside two electrons that metals trap within 4.2 Å of the H, and a level takes the lower of those in each method unless it says otherwise. That second search mostly began by drawing two metals together as the O between them made way. It had no learned potential, hops or settling, so how fast its form arises is unknown, and charge 0 wasn't started from it. A formation energy has the Fermi level at the conduction edge, counts O from ½O₂ and H from ½H₂ at rest, and has Kumagai and Oba's correction for a charge's images. A level (q/q′) is the Fermi level at which those charges tie. Levels are counted from the same method's conduction edge in the perfect cell, with its atoms at rest, so a negative one is in the gap and a positive one in the band. That edge is at Γ, from a 2×2×2 mesh. Electrons that spread over more than a quarter of the atoms are the band's, and give no value. Atoms' shares and charges, lengths and harmonic wavenumbers are r²SCAN's. A free energy adds the ideal gas and three modes for each atom that comes or goes, and no other change in the film's vibrations or edges. To see whether the glass itself had relaxed, each full shell's form was undone, with any missing O put back in the best of up to 25 holes. A form one hop away wasn't, and may include such a gain. It's the end of one of the lowest few hops, and others may end lower. In, Ga and Zn count as bonded to O within 2.65, 2.35 and 2.5 Å, and to H within 2.45, 2.2 and 2.25. A bond to O is broken or made if it passes that by 0.15 Å on both sides. Coordinates are in Å from the O, the vacant site, the H or the middle of two H.", "film's_making": "The film is modelled by 7 cubic, periodic and stoichiometric cells of 177 atoms, with no surface and no hydrogen of their own. A learned potential cooled each from a melt, at 30 K/ps from 1,900 to 700 K, at no pressure. Most compositions were cooled more slowly, but those like this one then tend to crystallise. 1 more of this film's cells was dropped for beginning to crystallise. r²SCAN relaxed the cells to zero pressure, though a cube keeps a shear stress of about 1 GPa, and aged them: it put a vacancy (neutral, and +2) or a proton at each O, or a hydride beside each metal atom, relaxed, undid that and relaxed again, and kept any form that was over 0.04 eV lower with no O–O or metal–metal bond. A wider search can still find lower ones. A sputtered or ALD film isn't made so, and its structure may differ.", "known_errors": "At 34 sites r²SCAN's search was repeated with twice the effort and another seed. Of their 60 forms, 49 kept their energy within 0.05 eV. Seven came out lower, by up to 0.4 eV (about 30% of r²SCAN's gap), and four higher, by up to 0.75. Forms in five compositions were relaxed again in cells eight times as large, in r²SCAN at the lower cutoff and with no new search. Some bare vacancies then gave their electrons to the band, and fell by 0.4 to 1.5 eV (30% of r²SCAN's gap or more), so the small cell can hold forms that a film wouldn't. They were all three neutral ones whose filled level lay within 0.3 eV of the conduction edge, three of 13 from there to 0.7, and seven of nine at +1 within 0.6, but none of 13 deeper forms. With electrons kept at the defect, 39 levels moved by 0.05 eV (root mean square; 4% of that gap), and 81 formation energies by 0.06, but 20 others, in which more than five atoms move over 0.5 Å, by 0.18 (15%). At the same structures, 16 r²SCAN levels differed in VASP by 0.04 eV, and 40 formation energies by 0.07 (root mean squares; 3 and 5% of the gap). From each method's conduction edge, 29 levels lay on average 0.57 eV higher in r²SCAN than in the RPA with G₀W₀'s edge, and 0.40 higher in HSE06 (19 and 14% of G₀W₀'s gap). DD-PBE0's and HISS's differed from the RPA's by 2 and 5% of it (root mean squares), though their gaps are 17% wider. Those tests were made before the hydroxyl was searched at −1. With about twice the starts its energy stayed within 0.05 eV at 17 of 24 sites, fell at six, by up to 0.3 eV (about 25% of r²SCAN's gap), and rose at one, by 0.4. A site then also starts from the whole cell's other minima, which lowered about one in eight, by a median of 0.3 eV and up to 1.2. Others may be missed by as much. In cells eight times as large, 20 forms with two electrons trapped beside one H were relaxed again too. Five of the nine whose filled level lay over r²SCAN's conduction edge or within 0.3 eV of it gave them to the band, but none of 11 deeper ones. With their electrons kept, their levels moved by 0.05 eV (root mean square; 3% of r²SCAN's gap). With the hydroxyl, 13 r²SCAN levels differed in VASP by 0.02 eV (2% of the gap), and 11 lay on average 0.57 eV over the RPA's, HSE06's 0.36 over, DD-PBE0's 0.04 under and HISS's 0.06 over (19, 12, 1 and 2% of G₀W₀'s gap). The correction for images puts its whole charge at the H, which by a model of two point charges lowers its level by about 0.02 eV.", "lab_check": "We found no measured thermodynamic level or formation energy of this defect in an amorphous film, so those and their trends with composition are unchecked. r²SCAN and HSE06 make H a shallow donor in crystalline ZnO, In₂O₃ and β-Ga₂O₃, as H or muonium is observed to be, while DD-PBE0 and HISS put its (+1/−1) level 0.3 eV under β-Ga₂O₃'s conduction edge. In dense amorphous InGaZnO₄ each method makes the lowest H⁺ stabler than the lowest H⁻ up to the conduction edge, in all eight cells, and in HSE06 no neutral atom was stable at any of 58 sites, as measured carriers and muons imply. A hydroxyl beside two trapped electrons, which was searched after that check, is stabler than the cell's lowest H⁺ at the edge in one of them in DD-PBE0 and HISS, and in none in r²SCAN or HSE06. With no bar set, H⁻'s filled level there (at the 50 or so sites where it stood out from the valence band) was on average 27% shallower in HSE06 than a measured state that grows with H but may be OH's, and 3 to 6% deeper in HISS and DD-PBE0. Five of hydrogen's harmonic wavenumbers in crystalline ZnO and In₂O₃ were 5.3% from measured ones in r²SCAN (root mean square, with the stretches' anharmonicity taken out), which just misses our bar of 5%. HSE06's gap of amorphous InGaZnO₄ is 21% under measured ones, and DD-PBE0's and HISS's are 8 to 9% over.", "cell": {"atoms": "In60 Ga6 Zn6 O105", "side_Å": 13.36, "film's_density_g/cm³": 6.57}, "site": "cell 4, site 170, an O that was chosen at random, apart from its cell's others", "cell's_gap_eV": {"r²SCAN": 1.03, "HSE06": 2.08, "DD-PBE0": 2.76, "HISS": 2.98, "HSE06, relaxed": 2.14}, "calculated_static_permittivity_in_the_correction": 14.6, "charges": [{"charge": "+1", "starting_structures": "56, of which 10 went to another place or bonding", "hydrogen_is": "a hydroxyl", "hydrogen": [{"nearest_O_Å": 0.974, "next_O_Å": 2.03, "between_those_O_Å": 2.84, "nearest_O's_metals": "In at 2.21 Å (6 O), In at 2.27 Å (6 O), In at 2.34 Å (6 O)", "Bader_charge_e": 0.59}], "from_the_chosen_site_Å": 3.38, "film's_change": {"furthest_move": "O by 2.80 Å", "move_over_0.5_Å": "8 O and 2 In", "bonds_broken": "4 In–O and 1 Zn–O", "bonds_made": "9 In–O"}, "atoms_within_3.5_Å_xyz": "H 0.00 0.00 0.00; O 0.19 -0.65 -0.70; O 0.89 0.79 1.64; In 1.89 0.27 -1.78; O -2.03 0.91 -1.45; O 1.06 2.26 -1.13; In -1.23 -0.77 -2.47; In 1.93 -0.97 1.89; In -0.47 -2.84 -0.25; O 1.43 -2.65 0.56; Zn -0.58 0.79 2.92; In 1.53 2.61 0.90; O -2.33 -2.00 -0.80; O 3.11 -0.63 -0.03; O -2.37 0.45 2.07; In -3.19 -0.14 0.05; In -1.10 2.80 -1.29; O -1.09 3.10 0.79; O 0.44 0.08 -3.44", "H's_wavenumbers_cm⁻¹": [3579, 952, 652], "of_which_the_images'_correction_in_r²SCAN_eV": 0.1}, {"charge": "0", "searched_without": "any start from the hydroxyl beside trapped electrons, which with one electron may be a form too, and the lowest", "starting_structures": "2, of which 1 trapped their charge elsewhere in the film and 1 gave electrons to the conduction band", "no_form": "r²SCAN found none here, and the hybrids weren't tried."}, {"charge": "−1", "searched_as": "H⁻ on metal", "starting_structures": "45, of which 3 went to another place or bonding and 9 gave electrons to the conduction band", "hydrogen_is": "H on metal", "hydrogen": [{"nearest_O_Å": 2.84, "its_metals": "In at 1.76 Å (4 O), In at 2.13 Å (5 O)", "Bader_charge_e": -0.38}], "from_the_chosen_site_Å": 1.69, "film's_change": {"furthest_move": "O by 1.64 Å", "move_over_0.5_Å": "6 O and 2 In", "bonds_broken": "2 In–O", "bonds_made": "4 In–O"}, "atoms_within_3.5_Å_xyz": "H 0.00 0.00 0.00; In -1.39 0.26 1.05; In 1.78 0.89 0.73; O 2.52 0.45 -1.22; O -0.02 -0.69 -2.77; O 2.23 -1.12 1.43; O -0.97 -1.63 2.21; Ga 1.69 -0.82 -2.23; O 0.73 0.79 2.79; O -2.83 0.74 -0.63; O 1.21 2.77 0.21; O 0.15 -3.17 -0.15; O -1.59 2.20 1.77; O -0.48 2.27 -2.27", "H's_wavenumbers_cm⁻¹": [1624, 773, 585], "of_which_the_images'_correction_in_r²SCAN_eV": 0.11}, {"charge": "−1", "searched_as": "a hydroxyl beside two trapped electrons", "starting_structures": "97, of which 64 gave electrons to the conduction band, 4 went to another place or bonding and 4 trapped their charge elsewhere in the film", "hydrogen_is": "a hydroxyl", "hydrogen": [{"nearest_O_Å": 0.983, "next_O_Å": 1.83, "between_those_O_Å": 2.81, "nearest_O's_metals": "In at 2.08 Å (5 O), In at 2.21 Å (6 O)", "Bader_charge_e": 0.6}], "trapped_electrons": {"of_the_highest_filled_level": "In with 4 O has 31% (and gains 0.83 e), In with 5 O has 6% (and gains 0.16 e)", "closest_of_those_metals": "In–In at 3.36 Å, against 3.83 in the perfect film"}, "from_the_chosen_site_Å": 2.87, "film's_change": {"furthest_move": "O by 2.95 Å", "move_over_0.5_Å": "5 O", "bonds_broken": "6 In–O and 1 Ga–O", "bonds_made": "5 In–O and 1 Ga–O"}, "atoms_within_3.5_Å_xyz": "H 0.00 0.00 0.00; O 0.06 0.98 0.05; O 0.19 -1.82 -0.03; In -1.12 1.54 1.67; O -0.86 -0.52 2.48; O 0.12 0.59 -2.76; In 1.92 1.95 0.76; In 2.23 -1.73 0.34; Ga 1.80 0.41 -2.17; O 2.47 -0.05 1.51; Zn -0.48 -2.33 1.72; O -2.75 1.67 -0.48; In -0.92 -2.82 -1.49; In -2.80 -0.05 -1.78; O 2.53 -1.28 -1.79; O 0.88 1.76 2.74; O 2.73 1.63 -1.17", "H's_wavenumbers_cm⁻¹": [3366, 1082, 789], "trapped_electrons'_Kohn–Sham_level_eV": {"r²SCAN": -0.01, "HSE06": -0.42, "DD-PBE0": -1.04, "HISS": -0.8, "HSE06, relaxed": -0.74}, "of_which_the_images'_correction_in_r²SCAN_eV": 0.1, "relaxed_at_+1,_in_r²SCAN_at_the_lower_cutoff": {"over_the_form_given_at_+1_eV": 2.08, "film's_furthest_atom_from_its_first_place_Å": 2.7}}], "repeats": [{"method": "Exact exchange with RPA correlation in our DFT code, on r²SCAN's orbitals, with a screening cutoff of 200 eV and at the same k-point and structures. The program warns of so coarse a mesh, but in one InGaZnO₄ cell a 2×2×2 one moved a level and two barriers by under 0.01 eV (about 1% of a barrier). The gap and the edge are G₀W₀'s, on r²SCAN, with a 2×2×2 mesh and a screening cutoff of 100 eV, and the images' correction is r²SCAN's.", "cell's_gap_eV": 2.3}], "notes": ["In the second form at −1, in r²SCAN, the highest filled level lies over the conduction edge or within 0.3 eV of it, so in a larger cell the band may take its electrons.", "In the second form at −1, the film doesn't go back once the defect is undone, but in r²SCAN stays 0.68 eV over where it began."], "note_on_the_runs": "A run of rough relaxations has up to four, with the time of all and the steps of the longest.", "run_times": ["rough r²SCAN relaxations of a search, in our DFT code, 31 runs (177 to 178 atoms): 64 to 697 s each on 8 vCPUs (AMD EPYC).", "relaxations with a learned potential, and not DFT, 2 runs (178 atoms): 8 s each on one shared H100.", "rough r²SCAN relaxations of a search, in our DFT code, 30 runs (177 to 178 atoms): 120 to 4,508 s each on 4 vCPUs (AMD EPYC, AMD EPYC 9755, Intel Xeon).", "r²SCAN relaxation and single point, in our DFT code, 5 runs (177 to 178 atoms): 171 to 514 s each on 8 vCPUs (AMD EPYC, AMD EPYC 9755).", "single points in HSE06, DD-PBE0, HISS, with the search for lower states, in our DFT code, 2 runs (178 atoms): 42 to 47 s each on one H100.", "HSE06 relaxation and single point, in our DFT code, 2 runs (178 atoms): 27 s each on one H100.", "r²SCAN force constants by finite differences, in our DFT code, 3 runs (178 atoms): 201 to 979 s each on 8 vCPUs (AMD EPYC, AMD EPYC 9755).", "single points in HSE06, DD-PBE0, HISS, with the search for lower states, in our DFT code, 2 runs (177 to 178 atoms): 39 to 42 s each on one H200.", "HSE06 relaxation and single point, in our DFT code, 2 runs (177 to 178 atoms): 22 to 24 s each on one H200.", "the molecule H₂ in each method, in our DFT code (2 atoms): 65 s on one H200.", "single point with r²SCAN, then GW, in our DFT code (177 atoms): 41 s on one H200.", "single point with r²SCAN, then the RPA, in our DFT code (178 atoms): 356 s on one H100.", "single point with r²SCAN, then the RPA, in our DFT code (178 atoms): 111 s on one H200.", "rough r²SCAN relaxations of a search, in our DFT code (177 atoms): 9 s on one H200.", "r²SCAN relaxation and single point, in our DFT code (177 atoms): 12 s on one H200.", "single points in r²SCAN, HSE06, DD-PBE0, HISS, with the search for lower states, in our DFT code (177 atoms): 141 s on one H200.", "single points in HSE06, with the search for lower states, in our DFT code (177 atoms): 43 s on one H200."]}